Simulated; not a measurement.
{"material": "amorphous Zr₅₀Ti₃₀Pb₂₀ oxide", "nominal_atomic_percent": {"O": 64.29, "Pb": 7.14, "Ti": 10.71, "Zr": 17.86}, "how_its_cells_were_made": "The learned potential PET-MAD-S 1.6 cooled 6 melts of about 101 atoms (starting temperature 3700 to 4400 K) at 80 to 96 K/ps, with its pressure corrected to DFT's, to 45% of their starting temperature, and then to 300 K in a few ps. VASP, in r²SCAN+rVV10 without spin, then relaxed each glass's atoms and volume at 0 K. Springs kept the hot anions from pairing. So fast a quench leaves more disorder than a real glass has, and the composition may really crystallise or unmix.", "cell": "Number 4 of 6. One cell's values scatter about the glass's.", "atoms_in_the_cell": {"O": 65, "Pb": 7, "Ti": 11, "Zr": 18}, "structure": {"method": "A learned potential's quench, last relaxed in r²SCAN+rVV10 by our DFT code.", "cubic_cell_side_angstrom": 11.122, "positions_angstrom": {"O": [[1.16, 3.25, 3.17], [6.65, 8.67, 8.38], [3.76, 7.21, 4.32], [2.23, 6.93, 6.48], [1.94, 2.16, 0.38], [3.92, 10.02, 1.96], [10.81, 6.52, 8.21], [5.01, 5.72, 2.29], [4.35, 8.6, 9.43], [3.29, 10.67, 7.77], [4.15, 4.39, 9.73], [2.95, 9.66, 5.13], [5.86, 0.51, 1.3], [0.46, 4.45, 6.11], [5.89, 3.72, 7.57], [1.75, 5.89, 4.19], [5.78, 10.52, 3.93], [9.64, 9.01, 7.15], [2.89, 4.66, 1.45], [8.49, 3.62, 6.99], [8.27, 1.12, 3.31], [7.89, 6.23, 1.79], [7.8, 7.99, 10.56], [8.82, 0.97, 6.39], [5.8, 6.14, 11.08], [8.49, 0.71, 0.36], [9.85, 3.37, 4.59], [1.12, 9.18, 7.4], [3.02, 4.5, 7.16], [5.85, 8.2, 3.0], [2.47, 6.45, 8.91], [7.76, 9.64, 1.55], [4.54, 2.37, 0.02], [8.0, 6.55, 7.03], [11.02, 5.42, 2.19], [8.89, 5.97, 4.42], [1.95, 10.63, 0.58], [10.18, 3.13, 0.62], [8.78, 9.86, 4.88], [2.76, 7.23, 0.67], [2.41, 1.65, 5.43], [6.65, 2.2, 5.42], [6.37, 11.12, 6.85], [4.09, 11.01, 10.36], [1.71, 8.64, 9.77], [5.46, 8.57, 0.57], [5.77, 6.33, 8.67], [8.01, 2.14, 9.31], [1.09, 4.9, 10.4], [4.67, 8.6, 6.86], [6.76, 8.12, 5.45], [10.92, 7.36, 10.73], [9.74, 9.89, 9.82], [6.7, 3.43, 0.58], [3.73, 4.22, 4.44], [0.12, 0.84, 6.85], [5.49, 1.43, 8.83], [0.38, 10.05, 5.11], [10.85, 3.53, 8.35], [4.98, 5.99, 6.34], [3.67, 1.79, 2.85], [10.8, 7.28, 5.08], [6.79, 10.63, 9.93], [1.61, 8.19, 2.88], [10.39, 10.37, 1.99]], "Pb": [[1.28, 10.6, 2.76], [10.22, 1.61, 10.05], [8.82, 5.05, 8.77], [7.09, 4.48, 5.24], [8.48, 3.8, 2.01], [9.96, 7.46, 1.72], [3.21, 2.04, 9.27]], "Ti": [[2.71, 2.74, 4.0], [3.33, 5.58, 5.58], [5.76, 9.95, 2.04], [6.27, 6.94, 1.69], [8.16, 9.79, 10.7], [6.03, 7.69, 10.02], [4.69, 4.89, 8.07], [9.99, 10.51, 6.15], [8.81, 11.11, 2.02], [1.52, 6.67, 10.53], [6.27, 7.39, 7.14]], "Zr": [[7.28, 0.41, 4.92], [0.95, 3.73, 1.11], [1.49, 8.08, 4.87], [10.86, 8.51, 8.87], [4.9, 8.84, 4.78], [4.83, 4.39, 0.54], [3.27, 9.24, 0.03], [1.06, 5.06, 7.97], [2.94, 6.37, 2.58], [6.52, 1.57, 10.74], [1.94, 11.06, 6.31], [2.85, 8.29, 7.95], [10.83, 5.15, 4.26], [5.28, 10.4, 8.42], [7.02, 1.99, 7.5], [10.27, 2.74, 6.43], [3.53, 0.91, 1.07], [8.83, 7.68, 5.54]]}}, "density": {"method": "The volume that VASP's r²SCAN+rVV10 gave after the learned potential's quench.", "known_error": "It was 4% from the measured density (root mean square) in 45 oxide glasses and dense films.", "g_per_cm3": 5.62}, "thermal_conductivity": {"method": "Calculated by the harmonic theory of Allen and Feldman, in r²SCAN+rVV10 without spin, by our plane-wave PAW DFT code. That relaxed the cell's atoms again at its volume, to 0.003 eV/Å, and found its force constants by perturbation theory, at 500 eV and Γ. They were interpolated to 4×4×4 wavevectors, with the long-ranged forces of the Born charges. A mode's diffusivity sums its couplings to the others by the heat flux, and we gave that sum's delta function a Gaussian's standard deviation of 1.1 meV, which is four spacings of the lower half of the modes. The modes have Bose–Einstein statistics, and the structure is frozen at every temperature. Anharmonicity, the long free paths of sound waves, any electrons' heat and a film's interfaces are left out.", "known_error": "It usually reads low, and it failed its check on films. For about 55 bulk oxide glasses at room temperature, it gave a median 0.8 of the measured value, and 0.65 to 1.1 for eight in ten. About a quarter of those were measured as diffusivities, which we multiplied by our own heat capacities. For 19 oxide and nitride films the median was 0.8 too, but that range was 0.5 to 1.6, and it predicted the changes between one laboratory's films no better than assuming none. In–Zn and In–Ga–Zn oxides read 0.45 to 0.75, and no oxide of Hf or Zr could be checked. Other temperatures are nearly unchecked, and the cold values can be much lower still, as Si₃N₄'s was at 100 K.", "at_300_k_w_per_m_k": 0.786, "along_x_y_and_z_at_300_k_w_per_m_k": [0.729, 0.786, 0.842], "by_temperature_w_per_m_k": {"100 K": 0.362, "150 K": 0.523, "200 K": 0.641, "250 K": 0.726, "300 K": 0.786, "400 K": 0.86, "500 K": 0.902, "600 K": 0.927}}, "dielectric_response": {"method": "Perturbation theory in r²SCAN+rVV10 by our DFT code, on a shifted 2×2×2 mesh, with the ions' part from the harmonic modes at Γ. One soft mode can dominate that part in a cell.", "known_error": "These weren't themselves checked against measurements. In 356 oxide cells both constants were a median 2% above those of a method in VASP, whose static constant erred by about 25% against measured oxides. That one was 1.6 to 1.8 times too high for five of nine films with much La or Zr, and only 0.4 to 0.6 of the four highest measured constants, those of Nb₂O₅, SrTa₂O₆, LaLuO₃ and a bismuth borate.", "electronic_dielectric_constant": 4.85, "static_dielectric_constant": 22.9, "mean_born_charges_e": {"O": -2.59, "Pb": 3.19, "Ti": 4.69, "Zr": 5.24}}, "run_times": ["r²SCAN+rVV10 relaxation, perturbation theory with a field and Allen–Feldman sums in our DFT code (101 atoms): 653 s on 16 vCPUs (AMD EPYC)."]}